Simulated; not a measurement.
{"formula": "KLa2TaO6", "space_group": "C2/m", "property": "electric field gradients and quadrupole couplings", "method": {"name": "r²SCAN", "program": "dft", "known_error": "In our tests on 74 crystals, 83 quadrupole couplings of various elements lay typically 10% from the measured ones, and within 25% four times in five, though small ones can be far off."}, "notes": ["The gradients are for atoms at rest. Vzz is the tensor's principal value of largest size. A coupling is the size of eQVzz/h, for the isotope's tabulated quadrupole moment Q (Stone, IAEA, INDC(NDS)-0833, 2021). A site's number counts its element's sites in the structure's order.", "Spin–orbit coupling is left out, which can move the gradients at and beside Ta. In our tests it moved some heavy elements' by next to nothing, and Bi's in Bi₂Se₃ by over half.", "The remaining notes are on the crystal's structure and ground state.", "In a wide-gap oxide of Ti, V, Nb, Ta, Mo or W, the gap in r²SCAN is typically 0 to 15% below the measured edge of absorption, by our tests."], "structure": {"cell": {"a": 12.774, "b": 5.794, "c": 8.891, "beta": 106.1}, "sites": [["K", "4i", 0.1148, 0, 0.4812], ["La", "4i", 0.1292, 0, 0.9274], ["La", "4i", 0.4105, 0, 0.7925], ["Ta", "4i", 0.3407, 0, 0.2967], ["O", "4g", 0, 0.2522, 0], ["O", "4i", 0.3223, 0, 0.4945], ["O", "8j", 0.0491, 0.2704, 0.7057], ["O", "8j", 0.2375, 0.2302, 0.1697]], "relaxed_in": "r²SCAN", "starting_structure": "a guess, made by putting other elements into another crystal's structure, and relaxing or resizing it with learned potentials"}, "values": {"sites": {"K": {"Vzz_1e21_V_per_m2": 2.14, "asymmetry": 0.59, "isotope": "39K", "quadrupole_coupling_size_MHz": 3.11, "highest_NQR_line_MHz": 1.64}, "La1": {"Vzz_1e21_V_per_m2": 3.68, "asymmetry": 0.15, "Vzz_axis": "at 66° to its shortest bond (to O)", "isotope": "139La", "quadrupole_coupling_size_MHz": 18.3, "highest_NQR_line_MHz": 3.92}, "La2": {"Vzz_1e21_V_per_m2": 6.74, "asymmetry": 0.34, "Vzz_axis": "along b", "isotope": "139La", "quadrupole_coupling_size_MHz": 33.6, "highest_NQR_line_MHz": 7.11}, "Ta": {"Vzz_1e21_V_per_m2": 22.4, "asymmetry": 0.06, "isotope": "181Ta", "quadrupole_coupling_size_MHz": 1714, "highest_NQR_line_MHz": 367}, "O1": {"Vzz_1e21_V_per_m2": 0.5, "asymmetry": 0.4, "isotope": "17O", "quadrupole_coupling_size_MHz": 0.312, "highest_NQR_line_MHz": 0.091}, "O2": {"Vzz_1e21_V_per_m2": -1.07, "asymmetry": 0.55, "isotope": "17O", "quadrupole_coupling_size_MHz": 0.661, "highest_NQR_line_MHz": 0.188}, "O3": {"Vzz_1e21_V_per_m2": 2.23, "asymmetry": 0.67, "isotope": "17O", "quadrupole_coupling_size_MHz": 1.38, "highest_NQR_line_MHz": 0.386}, "O4": {"Vzz_1e21_V_per_m2": -2.31, "asymmetry": 0.68, "isotope": "17O", "quadrupole_coupling_size_MHz": 1.43, "highest_NQR_line_MHz": 0.399}}}, "ground_state": {"method": "r²SCAN", "program": "dft", "energy_above_hull_meV_per_atom": 0, "magnetic_order": "none"}, "run_times": {"this_property": ["r²SCAN single point with electric field gradients (20 atoms, 162 k-points): 14 s on 16 vCPUs (Intel Xeon)."]}}